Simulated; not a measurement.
{"formula": "Pt7Bi", "space_group": "Fm-3m", "property": "Bader charges", "method": {"name": "r²SCAN, with Bader's analysis of the density", "program": "our DFT code", "known_error": "In our tests on over 100 crystals, our DFT code's and VASP's mean charges of an element differed by 0.01 e in the median, and by about 0.3 e at most, in perchlorates, where our DFT code's match a calculation with all the electrons."}, "notes": ["Sites are numbered by element in the order of the structure's list, and are given only where an element's atoms differ by 0.05 e or more.", "A Bader charge is not an oxidation state: in a salt it's usually smaller, and in an alloy it also counts how the atoms share the space.", "Our own script averages the atoms' charges, and gives any maximum of the density on a bond between two like atoms of a non-metal or metalloid to those atoms.", "Electrons between the atoms, as in an electride, count as an atom's unless the density has a maximum there.", "The values leave out spin–orbit coupling."], "structure": {"cell": {"a": 8.06}, "sites": [["Pt", "4a", 0, 0, 0], ["Pt", "24d", 0, 0.25, 0.25], ["Bi", "4b", 0.5, 0.5, 0.5]], "relaxed_in": "r²SCAN", "starting_structure": "a calculated one from the Open Quantum Materials Database"}, "values": {"mean_charges_e": {"Pt": -0.17, "Bi": 1.16}, "charges_of_unlike_sites_e": {"Pt1": -0.04, "Pt2": -0.19}, "mean_basin_volumes_Å3": {"Pt": 16.5, "Bi": 15.3}}, "ground_state": {"method": "r²SCAN", "program": "our DFT code", "energy_above_hull_meV_per_atom": 70, "magnetic_order": "none"}, "run_times": {"this_property": ["Our DFT code, r²SCAN single point with Bader charges (8 atoms, 9×9×9 k-mesh): 11 s on 4 vCPUs (AMD EPYC)."]}}